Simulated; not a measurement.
{"formula": "W2MoSe6", "space_group": "P-6m2", "property": "electric field gradients and quadrupole couplings", "method": {"name": "r²SCAN+rVV10", "program": "dft", "known_error": "In our tests on 74 crystals, 83 quadrupole couplings of various elements lay typically 10% from the measured ones, and within 25% four times in five, though small ones can be far off."}, "notes": ["The gradients are for atoms at rest. Vzz is the tensor's principal value of largest size. A coupling is the size of eQVzz/h, for the isotope's tabulated quadrupole moment Q (Stone, IAEA, INDC(NDS)-0833, 2021). A site's number counts its element's sites in the structure's order.", "Spin–orbit coupling is left out, which can move the gradients at and beside W. In our tests it moved some heavy elements' by next to nothing, and Bi's in Bi₂Se₃ by over half.", "We haven't compared a gradient at W with measurement, so the known error doesn't cover it.", "The remaining notes are on the crystal's structure and ground state.", "The gap in r²SCAN+rVV10 is typically 20 to 30% too narrow, by our tests."], "structure": {"cell": {"a": 3.301, "c": 20.302}, "sites": [["W", "2g", 0, 0, 0.3232], ["Mo", "1c", "1/3", "2/3", 0], ["Se", "2g", 0, 0, 0.0817], ["Se", "2h", "1/3", "2/3", 0.2412], ["Se", "2h", "1/3", "2/3", 0.4052]], "relaxed_in": "r²SCAN+rVV10", "starting_structure": "a calculated one from the Alexandria database"}, "values": {"sites": {"W": {"Vzz_1e21_V_per_m2": -17.3, "asymmetry": 0.0}, "Mo": {"Vzz_1e21_V_per_m2": -7.09, "asymmetry": 0.0, "Vzz_axis": "along c", "isotope": "95Mo", "quadrupole_coupling_size_MHz": 3.77, "highest_NQR_line_MHz": 1.13}, "Se1": {"Vzz_1e21_V_per_m2": -10.5, "asymmetry": 0.0}, "Se2": {"Vzz_1e21_V_per_m2": -8.39, "asymmetry": 0.0}, "Se3": {"Vzz_1e21_V_per_m2": -8.83, "asymmetry": 0.0}}}, "ground_state": {"method": "r²SCAN+rVV10", "program": "dft", "energy_above_hull_meV_per_atom": 11, "magnetic_order": "none"}, "notes_on_the_results": {"notes": ["By Löwdin's projections, Mo's d orbitals hold 5.24 electrons, and dxy + dx²−y² − (dxz + dyz)/2 − dz² is +0.01, with z along the axis of Vzz. These counts move charge from anions to cations, so they compare only between sites with like neighbours, and to about 0.03 electron. A positive imbalance makes Vzz more positive, but uneven p orbitals, which aren't counted, often outweigh it.", "The remaining notes are on the crystal's structure and ground state.", "The crystal lies 11 meV per atom above another structure of this formula, one from our own calculations in space group Cmcm."]}, "run_times": {"this_property": ["r²SCAN+rVV10 single point with electric field gradients (9 atoms, 242 k-points): 19 s on 4 vCPUs (AMD EPYC).", "r²SCAN+rVV10 single point (9 atoms, 242 k-points): 29 s on 4 vCPUs (AMD EPYC).", "Together these used 3.2 vCPU-minutes."]}}